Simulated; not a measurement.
{"formula": "Ba2CuMgSb2F14", "space_group": "P-1", "property": "Bader charges", "method": {"name": "r²SCAN+U (U = 3 eV on Cu), with Bader's analysis of the density", "program": "our DFT code", "known_error": "In our tests on over 100 crystals, our DFT code's and VASP's mean charges of an element differed by 0.01 e in the median, and by about 0.3 e at most, in perchlorates, where our DFT code's match a calculation with all the electrons."}, "notes": ["Sites are numbered by element in the order of the structure's list, and are given only where an element's atoms differ by 0.05 e or more.", "A Bader charge is not an oxidation state: in a salt it's usually smaller, and in an alloy it also counts how the atoms share the space.", "Our own script averages the atoms' charges, and gives any maximum of the density on a bond between two like atoms of a non-metal or metalloid to those atoms.", "The values leave out spin–orbit coupling.", "The remaining notes are on the crystal's structure and ground state.", "In our tests on five chlorides and bromides, the gap in r²SCAN with a U was up to 1.5 eV too narrow. We have tested no fluoride, whose gap may be several eV too narrow.", "r²SCAN+U can choose the wrong magnetic order, or give one to a crystal that really has none."], "caution": "The crystal's structure or ground state is in some doubt; see the notes after the results.", "structure": {"cell": {"a": 5.115, "b": 7.589, "c": 16.432, "alpha": 88.7, "beta": 88.82, "gamma": 72.03}, "sites": [["Ba", "2i", 0.2538, 0.3377, 0.1225], ["Ba", "2i", 0.3614, 0.3542, 0.6299], ["Cu", "1a", 0, 0, 0], ["Cu", "1b", 0, 0, 0.5], ["Mg", "2i", 0.0403, 0.002, 0.771], ["Sb", "2i", 0.3774, 0.2124, 0.3681], ["Sb", "2i", 0.4321, 0.2529, 0.8764], ["F", "2i", 0.0719, 0.2085, 0.2529], ["F", "2i", 0.093, 0.2773, 0.9492], ["F", "2i", 0.0835, 0.0445, 0.1114], ["F", "2i", 0.1808, 0.4897, 0.3908], ["F", "2i", 0.2159, 0.8967, 0.4106], ["F", "2i", 0.1437, 0.3562, 0.7916], ["F", "2i", 0.2201, 0.1693, 0.511], ["F", "2i", 0.295, 0.796, 0.2442], ["F", "2i", 0.2679, 0.0247, 0.6786], ["F", "2i", 0.3637, 1.0095, 0.8353], ["F", "2i", 0.3726, 0.8588, 0.9852], ["F", "2i", 0.3027, 0.5451, 0.903], ["F", "2i", 0.3193, 0.7208, 0.5761], ["F", "2i", 0.5037, 0.3356, 0.2696]], "relaxed_in": "r²SCAN+U (U = 3 eV on Cu)", "starting_structure": "a calculated one from the Materials Project"}, "values": {"mean_charges_e": {"Ba": 1.76, "Cu": 1.42, "Mg": 1.8, "Sb": 2.25, "F": -0.8}, "charges_of_unlike_sites_e": {"F1": -0.86, "F2": -0.79, "F3": -0.81, "F4": -0.79, "F5": -0.77, "F6": -0.78, "F7": -0.78, "F8": -0.85, "F9": -0.84, "F10": -0.82, "F11": -0.77, "F12": -0.81, "F13": -0.78, "F14": -0.79}, "mean_basin_volumes_Å3": {"Ba": 24.7, "Cu": 9.7, "Mg": 4.9, "Sb": 16.1, "F": 14.8}}, "ground_state": {"method": "r²SCAN+U", "program": "our DFT code", "energy_above_hull_meV_per_atom": 78, "magnetic_order": "ferromagnetic", "kind_of_order_is_decided_in_this_method": false}, "notes_on_the_results": {"notes": ["The remaining notes are on the crystal's structure and ground state.", "The crystal's relaxation moved far from the starting structure.", "The magnetic order is undecided, since the lowest states are too close to rank with confidence."]}, "run_times": {"this_property": ["Our DFT code, r²SCAN+U single point with Bader charges (40 atoms, 96 k-points, spin-polarised): 5.7 min on 16 vCPUs (Intel Xeon)."]}}